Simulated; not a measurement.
{"formula": "Sr3NiIn3", "space_group": "C2/m", "property": "electric field gradients and quadrupole couplings", "method": {"name": "r²SCAN", "program": "our DFT code", "known_error": "In our tests on 74 crystals, 83 quadrupole couplings of various elements lay typically 10% from the measured ones, and within 25% four times in five, though small ones can be far off."}, "notes": ["The gradients are for atoms at rest. Vzz is the tensor's principal value of largest size. A coupling is the size of eQVzz/h, for the isotope's tabulated quadrupole moment Q (Stone, IAEA, INDC(NDS)-0833, 2021). A site's number counts its element's sites in the structure's order.", "Spin–orbit coupling is left out, which can move the gradients at and beside In. In our tests it moved some heavy elements' by next to nothing, and Bi's in Bi₂Se₃ by over half.", "The gradient at Ni is less sure than the known error says. In our repeats of gradients over 0.3 × 10²¹ V/m² that passed our other checks, our DFT code's and VASP's sizes differed by over a quarter at 17 of 48 sites of Ni and 12 of 44 of Ir, against 4% of all others."], "caution": "Some of these results are doubtful; see the notes after them.", "structure": {"cell": {"a": 12.418, "b": 4.352, "c": 16.681, "beta": 108.19}, "sites": [["Sr", "4i", 0.0152, 0, 0.3915], ["Sr", "4i", 0.1121, 0, 0.9196], ["Sr", "4i", 0.2456, 0, 0.242], ["Ni", "4i", 0.2866, 0, 0.6157], ["In", "4i", 0.3121, 0, 0.4586], ["In", "4i", 0.3926, 0, 0.92], ["In", "4i", 0.464, 0, 0.7576]], "relaxed_in": "r²SCAN", "starting_structure": "a calculated one from the Alexandria database"}, "values": {"sites": {"Sr1": {"Vzz_1e21_V_per_m2": 3.22, "asymmetry": 0.07, "isotope": "87Sr", "quadrupole_coupling_size_MHz": 23.8, "highest_NQR_line_MHz": 3.96}, "Sr2": {"Vzz_1e21_V_per_m2": 2.25, "asymmetry": 0.75, "isotope": "87Sr", "quadrupole_coupling_size_MHz": 16.6, "highest_NQR_line_MHz": 2.63}, "Sr3": {"Vzz_1e21_V_per_m2": -2.61, "asymmetry": 0.35, "isotope": "87Sr", "quadrupole_coupling_size_MHz": 19.2, "highest_NQR_line_MHz": 3.18}, "Ni": {"Vzz_1e21_V_per_m2": 0.98, "asymmetry": 0.55, "isotope": "61Ni", "quadrupole_coupling_size_MHz": 3.84, "highest_NQR_line_MHz": 2.02}, "In1": {"Vzz_1e21_V_per_m2": 6.14, "asymmetry": 0.2, "Vzz_axis": "at 67° to its shortest bond (to Ni)", "isotope": "115In", "quadrupole_coupling_size_MHz": 115, "highest_NQR_line_MHz": 19.1}, "In2": {"Vzz_1e21_V_per_m2": 10.4, "asymmetry": 0.58, "Vzz_axis": "along b", "isotope": "115In", "quadrupole_coupling_size_MHz": 195, "highest_NQR_line_MHz": 31.6}, "In3": {"Vzz_1e21_V_per_m2": 13.8, "asymmetry": 0.56, "Vzz_axis": "along b", "isotope": "115In", "quadrupole_coupling_size_MHz": 258, "highest_NQR_line_MHz": 41.9}}}, "ground_state": {"method": "r²SCAN", "program": "our DFT code", "energy_above_hull_meV_per_atom": 64, "magnetic_order": "none"}, "notes_on_the_results": {"notes": ["At In1, a coarser mesh of k-points changes the gradient by 8%.", "By Löwdin's projections, In1's p orbital along the axis of Vzz holds 0.74 electrons, and the two across it 0.78 each on average; In2's p orbital along the axis of Vzz holds 0.71 electrons, and the two across it 0.80 each on average; In3's p orbital along the axis of Vzz holds 0.69 electrons, and the two across it 0.84 each on average. These counts move charge from anions to cations, so they compare only between sites with like neighbours, and to about 0.03 electron. In our tests an imbalance of under 0.2 electron followed the gradient poorly.", "At Sr1, Sr2, Sr3 and Ni, a coarser mesh of k-points may change the gradient by up to a quarter, or by 0.04 × 10²¹ V/m² where it is small."]}, "run_times": {"this_property": ["Our DFT code, r²SCAN single point with electric field gradients, 2 runs (14 atoms): 26 s (225 k-points) and 31 s (480 k-points) on 16 vCPUs.", "Our DFT code, r²SCAN single point (14 atoms, 225 k-points): 19 s on 16 vCPUs (AMD EPYC).", "Together these used 20 vCPU-minutes."]}}